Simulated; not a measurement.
{"formula": "La8CoAg2", "space_group": "C2/m", "property": "Bader charges", "method": {"name": "r²SCAN, with Bader's analysis of the density", "program": "our DFT code", "known_error": "In our tests on over 100 crystals, our DFT code's and VASP's mean charges of an element differed by 0.01 e in the median, and by about 0.3 e at most, in perchlorates, where our DFT code's match a calculation with all the electrons."}, "notes": ["Sites are numbered by element in the order of the structure's list, and are given only where an element's atoms differ by 0.05 e or more.", "A Bader charge is not an oxidation state: in a salt it's usually smaller, and in an alloy it also counts how the atoms share the space.", "Our own script averages the atoms' charges, and gives any maximum of the density on a bond between two like atoms of a non-metal or metalloid to those atoms.", "Electrons between the atoms, as in an electride, count as an atom's unless the density has a maximum there.", "The remaining notes are on the crystal's structure and ground state.", "r²SCAN puts the magnetic metals Cr, Fe and Co too low in energy beside many of their compounds, so one that has been made can seem unstable, most of all where that element is among its competing phases.", "r²SCAN can give a metal moments that are too large, or that the real one lacks, and can choose the wrong order."], "caution": "The crystal's structure or ground state is in some doubt; see the notes after the results.", "structure": {"cell": {"a": 19.376, "b": 3.973, "c": 9.399, "beta": 93.49}, "sites": [["La", "4i", 0.0893, 0, 0.5119], ["La", "4i", 0.1529, 0, 0.0029], ["La", "4i", 0.2793, 0, 0.6642], ["La", "4i", 0.4932, 0, 0.8071], ["Co", "2a", 0, 0, 0], ["Ag", "4i", 0.3355, 0, 0.2619]], "relaxed_in": "r²SCAN", "starting_structure": "a calculated one from the Alexandria database"}, "values": {"mean_charges_e": {"La": 0.58, "Co": -1.55, "Ag": -1.54}, "charges_of_unlike_sites_e": {"La1": 0.25, "La2": 0.88, "La3": 0.41, "La4": 0.77}, "mean_basin_volumes_Å3": {"La": 33.6, "Co": 25.1, "Ag": 33.8}}, "ground_state": {"method": "r²SCAN", "program": "our DFT code", "energy_above_hull_meV_per_atom": 50, "magnetic_order": "antiferromagnetic", "kind_of_order_is_decided_in_this_method": false}, "notes_on_the_results": {"notes": ["The remaining notes are on the crystal's structure and ground state.", "The magnetic order is undecided, since the lowest states are too close to rank with confidence."]}, "run_times": {"this_property": ["Our DFT code, r²SCAN single point with Bader charges (22 atoms, 135 k-points, spin-polarised): 23 min on 16 vCPUs (AMD EPYC)."]}}